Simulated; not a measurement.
{"formula": "Nb12PtIn3", "space_group": "Pmmm", "property": "plasma frequency and Fermi velocity", "method": {"name": "r²SCAN", "program": "The DFT code and BoltzTraP2 26.3.1", "known_error": "In our tests on 28 metals, its plasma frequencies missed the measured ones by 13% in the median and were mostly too high, most of all in the magnets Fe and FeSn, at 1.7 and 2.6 times the measured."}, "notes": ["BoltzTraP2 interpolated the bands from 2197 irreducible k-points. The sums over the Fermi surface are at 300 K, without spin–orbit coupling. The plasma frequency is Drude's, unscreened. All electrons are taken to have one mean free path λ, which isn't calculated. Correlations that make electrons heavier are left out."], "structure": {"cell": {"a": 5.255, "b": 5.254, "c": 10.613}, "sites": [["Nb", "2m", 0, 0.2564, 0], ["Nb", "2n", 0, 0.2438, 0.5], ["Nb", "2s", 0.5, 0, 0.1165], ["Nb", "2s", 0.5, 0, 0.3694], ["Nb", "4x", 0.2553, 0.5, 0.2437], ["Pt", "1f", 0.5, 0.5, 0], ["In", "1h", 0.5, 0.5, 0.5], ["In", "2q", 0, 0, 0.2502]], "relaxed_in": "r²SCAN", "starting_structure": "a calculated one from the Alexandria database"}, "values": {"plasma_frequency_eV": 2.63, "rms_fermi_velocity_1e5_m_per_s": 2.02, "resistivity_times_mean_free_path_1e-16_ohm_m2": 16.2, "lowest_plasma_frequency_eV": 2.04, "highest_plasma_frequency_eV": 3.18, "resistivity_times_mean_free_path_along_best_axis_1e-16_ohm_m2": 12.0, "resistivity_times_mean_free_path_along_worst_axis_1e-16_ohm_m2": 23.1}, "ground_state": {"method": "r²SCAN", "program": "dft", "energy_above_hull_meV_per_atom": 22, "magnetic_order": "none"}, "notes_on_the_results": {"notes": ["The plasma frequency is 3.18 eV along b, 2.54 along a and 2.04 along c, with a root mean square of 2.63. On their own k-mesh, these sums have 1.19 states per eV and atom at the Fermi level.", "The resistivity times λ is 12.0 × 10⁻¹⁶ Ω m² along b, 17.1 along a and 23.1 along c, with a harmonic mean of 16.2."]}, "run_times": {"this_property": ["r²SCAN single point with band energies, 11 runs (16 atoms, 168 k-points): from 15 s (bands at 132 k-points) to 87 s (bands at 320 k-points) on 16 vCPUs, summing to 6.9 min.", "BoltzTraP2, band interpolation and Boltzmann transport, 5 runs (16 atoms, 12 bands): from 4 s (60 irreducible k-points) to 25 s (2,197 irreducible k-points) on 4 vCPUs (AMD EPYC), summing to 47 s.", "Together these used 1.9 vCPU-hours."]}}